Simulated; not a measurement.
{"formula": "AsBr5Cl6", "space_group": "P-1", "property": "band gap", "method": {"name": "HSE06, without phonons or spin–orbit coupling, but for the values that name the coupling", "program": "dft", "known_error": "In our tests on 150 semiconductors to which it gave 1 to 4 eV, HSE06 missed the measured gap by 0.3 eV on average, and was up to about 1 eV too narrow in ionic ones."}, "notes": ["HSE06's band edges were sought on its k-mesh, at points where the ground state's bands lie at or near their edges, and where its own levels pointed to a narrower gap. So a place that symmetry doesn't fix is usually taken from those bands, and is only rough.", "Coordinates of k are in the reciprocal axes of the conventional cell."], "structure": {"cell": {"a": 7.101, "b": 7.249, "c": 7.891, "alpha": 87.17, "beta": 58.1, "gamma": 85.48}, "sites": [["As", "1a", 0, 0, 0], ["Br", "1h", 0.5, 0.5, 0.5], ["Br", "2i", 0.1742, 0.3324, 0.2823], ["Br", "2i", 0.3861, 0.5911, 0.2507], ["Cl", "2i", -0.0275, 0.3006, 0.9401], ["Cl", "2i", 0.0524, 0.9408, 0.6856], ["Cl", "2i", 0.3694, 0.0085, 0.8509]], "relaxed_in": "r²SCAN+rVV10", "starting_structure": "a calculated one from the Alexandria database"}, "values": {"band_gap_eV": 2.01, "gap_type": "indirect", "valence_top_at": "near k = (0.56, −0.14, 0.36)", "conduction_bottom_at": "near k = (0.13, 0.1, 0.06)", "least_direct_gap_eV": 2.12, "least_direct_gap_at": "near k = (0.22, 0.11, 0.16)", "band_gap_with_spin_orbit_eV": 1.99}, "ground_state": {"method": "r²SCAN+rVV10", "program": "dft", "energy_above_hull_meV_per_atom": 39, "band_gap_eV": 1.1, "magnetic_order": "none"}, "notes_on_the_results": {"notes": ["The gap with spin–orbit coupling is HSE06's, less the 0.02 eV that the coupling takes from the gap in r²SCAN on this structure."]}, "run_times": {"this_property": ["HSE06 single point with band energies (12 atoms, 48 k-points, bands at 7 k-points): 33 s on 32 vCPUs (Intel Xeon).", "r²SCAN single point (12 atoms, 36 k-points): 16 s on 4 vCPUs (Intel Xeon).", "r²SCAN single point (12 atoms, 120 k-points): 11 s on 16 vCPUs (Intel Xeon).", "r²SCAN single point with band energies, 2 runs (12 atoms, 36 k-points): 9 s (bands at 140 k-points) and 10 s (bands at 31 k-points) on 16 vCPUs (Intel Xeon).", "r²SCAN single point with band energies, 2 runs (12 atoms, 36 k-points, bands at 15 k-points): 13 to 14 s each on 4 vCPUs (Intel Xeon).", "r²SCAN+SOC single point with band energies (12 atoms, 36 k-points, with a search for the band edges over many further k-points): 15 s on 16 vCPUs (Intel Xeon).", "Together these used 32 vCPU-minutes.", "Of these, the runs added for a study of the band edges with spin–orbit coupling (methods run: r²SCAN, r²SCAN+SOC) used 15 vCPU-minutes.", "A calculation may also rest on runs that weren't added for it."]}}